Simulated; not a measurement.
{"formula": "LaS", "space_group": "Fm-3m", "property": "the optical frequencies, with the atoms that move in each", "method": {"name": "lattice dynamics at Γ, starting from the crystal as relaxed in PBE", "program": "our DFT code", "run_in": "PBE", "as_run": ["Our DFT code calculated the vibrations at Γ by perturbation theory in PBE, for the relaxed crystal."], "in_general": "The harmonic frequencies at the zone centre of the primitive cell are calculated in the ground state's own method and magnetic order, for a metal or an insulator. They leave out the longitudinal shift, anharmonicity and the rest of the zone, so they can't show that a crystal is stable. Against 15 or more crystals' measurements, r²SCAN's and HSE06's highest frequency was typically 2 or 3% off, more if soft. Our DFT code gives the force constants, or VASP the forces on displaced atoms, from which our own scripts take them. The scripts impose the crystal's symmetry and the acoustic sum rule, and find the modes."}, "notes": ["Our DFT code calculated the vibrations at Γ by perturbation theory in PBE, for the relaxed crystal."], "values": {"lowest_optical_vibration_at_Γ_in_cm⁻¹": 252, "highest_vibration_at_Γ_without_the_longitudinal_shift_in_cm⁻¹": 252}, "structure": {"cell": {"a": 5.882}, "sites": [["La", "4a", 0, 0, 0], ["S", "4b", 0.5, 0.5, 0.5]], "relaxed_in": "PBE", "starting_structure": "a measured one from the Crystallography Open Database"}, "notes_on_the_results": {"notes": ["Optical vibrations at Γ in cm⁻¹: 252 (×3). Its kinetic energy is 81% S and 19% La.", "Each element's frequency in cm⁻¹, if one of its atoms moved in every primitive cell, all in step, with the other atoms held, as a root mean square over sites and directions: La 109 and S 227. The root mean square of all the frequencies at Γ, with the three acoustic ones as zero, is 178 cm⁻¹."]}, "run_times": {"this_calculation": ["Our DFT code, PBE DFPT Γ-point phonons with their ground state (2 atoms, 16×16×16 k-mesh): 21 s on 4 vCPUs (Intel Xeon)."]}}